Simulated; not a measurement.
{"formula": "Fe2NpI8", "space_group": "C2/m", "property": "a calculation that gave no result", "of": {"calculation": "relaxation and ground state"}, "method": {"name": "r²SCAN+U+rVV10 (U = 2.5 eV on Fe)", "program": "dft"}, "structure": {"left_out_as_possibly_compressed": true, "relaxed_in": null, "starting_structure": "a calculated one from the Alexandria database"}, "notes_on_the_results": {"notes": ["The electrons settled in another state when the bands were calculated."]}, "run_times": {"relaxation_and_ground_state": ["The learned potential PET-OMat, first guess at the structure, which DFT may not use (11 atoms): 7 s on 4 vCPUs (AMD EPYC).", "r²SCAN+U+rVV10 single point, 7 runs (11 atoms, spin-polarised): from 1.9 min (30 k-points, light settings) to 4.0 min (24 k-points) on 4 vCPUs (Intel Xeon), summing to 21 min.", "r²SCAN+U+rVV10 single point, 24 runs (spin-polarised): from 33 s (22 atoms, 16 k-points, light settings) to 5.2 min (22 atoms, 24 k-points, light settings) on 16 vCPUs, summing to 40 min.", "r²SCAN+U+rVV10 search for the lowest filling of the orbitals, 2 runs (spin-polarised, light settings): 2.6 min (22 atoms, 4 k-points) and 18 min (11 atoms, 9 k-points) on 4 vCPUs (Intel Xeon).", "r²SCAN+U+rVV10 relaxation, 5 runs (spin-polarised): from 5.1 min (11 atoms, 90 k-points, 5 steps) to 19 min (11 atoms, 48 k-points, 18 steps) on 16 vCPUs (Intel Xeon), summing to 47 min.", "r²SCAN+U+rVV10 single point with band energies, 4 runs (22 atoms, 45 k-points, bands at 66 k-points, spin-polarised): 5.3 to 13 min each on 16 vCPUs, summing to 39 min.", "r²SCAN+U+rVV10 single point with band energies (22 atoms, 45 k-points, bands at 66 k-points, spin-polarised): 7.9 min on 32 vCPUs (Intel Xeon).", "Together these used 40 vCPU-hours."]}}